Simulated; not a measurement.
{"formula": "Ba2MgAu4Ga3", "space_group": "P-4m2", "property": "optical response and colour of a metal", "method": {"name": "r²SCAN", "program": "dft", "known_error": "In our tests on 21 metals, its reflectance near 633 nm missed the measured one by 4 percentage points in the median, but by 19 to 28 in copper, TiN and AuAl₂, and in an earlier test by 38 in VN."}, "notes": ["The spectrum is that of independent particles, without local fields or spin–orbit coupling. The free electrons' damping isn't calculated, but taken as 0.1 eV. The transitions between bands are smeared by 0.1 eV, and their lifetimes, which would smooth peaks and dips, are left out.", "A reflectance is a flat surface's at normal incidence, and the colour is that of its mirror reflection in daylight. They and ε are means over polarisations. The film is free-standing and has that mean ε, and the sunlight is AM1.5G. The sphere is far smaller than the wavelength, and a value for a range is a mean over photon energy.", "r²SCAN puts the filled d bands of Au too high, so any transitions from them begin too low, in a true metal by some tenths of an eV.", "The lowest plasmon is taken as the first energy at which ε₁ rises through zero with an ε₂ under 2, or under 5 if that zero is sharp. The strongest peak of energy loss can lie far higher. Over 8 eV ε₁ often grazes zero, so the plasmon can be many eV wide, and another zero could have counted. Its energy hasn't been tested against measurement."], "structure": {"cell": {"a": 4.702, "c": 10.545}, "sites": [["Ba", "2g", 0, 0.5, 0.2565], ["Mg", "1a", 0, 0, 0], ["Au", "1c", 0.5, 0.5, 0.5], ["Au", "1d", 0, 0, 0.5], ["Au", "2g", 0, 0.5, 0.8699], ["Ga", "1b", 0.5, 0.5, 0], ["Ga", "2g", 0, 0.5, 0.6182]], "relaxed_in": "r²SCAN", "starting_structure": "a calculated one from the Alexandria database"}, "values": {"unscreened_plasma_energy_of_free_electrons_eV": 4.15, "least_unscreened_plasma_energy_over_polarisations_eV": 4.06, "polarisation_of_plasmon_and_onset": "none, as they are those of the mean ε", "lowest_plasmon_eV": 9.69, "interband_onset_eV": null, "reflectance_percent": {"450 nm": 61, "550 nm": 64, "633 nm": 65, "650 nm": 64}, "permittivity_at_633_nm": {"ε1": -9.7, "ε2": 21}, "interband_ε2": {"0.5 eV": 58, "0.75 eV": 33, "1 eV": 34, "1.25 eV": 27, "1.5 eV": 23, "2 eV": 19, "3 eV": 6.8, "5 eV": 6.1}, "plasmonic_quality_−ε1/ε2_at_633_nm": 0.46, "colour_CIELAB": {"L*": 84, "a*": -2, "b*": 2, "C*": 3}, "sunlight_absorbed_by_an_opaque_piece_percent": 36, "daylight_through_a_10_nm_film_percent": 26, "width_of_hyperbolic_range_eV": 0.0, "absorption_of_a_small_sphere_in_water_um2_per_um3": {"400 to 700 nm": 23, "700 to 1350 nm": 5.2}, "mean_interband_ε2_from_800_to_2500_nm": 32}, "ground_state": {"method": "r²SCAN", "program": "dft", "energy_above_hull_meV_per_atom": 34, "magnetic_order": "none"}, "notes_on_the_results": {"notes": ["The free electrons' plasma energy is 4.15 eV (4.2 across c and 4.1 along c). The mean ε₁ first rises through zero at 4.28 eV, but with an ε₂ of 4.7 that is too damped to count as a plasmon. With such a loss a zero counts only if its width is under a fifth of its energy, and this one's width is 3.34 eV. The lowest zero that is sharp, or has little loss, is the plasmon at 9.69 eV.", "Up to 8 eV, the mean ε₂ of the transitions between bands has a local peak of 6.3 at 5.2 eV. It is already over 1 at 0.3 eV, the lowest energy that is looked at, so no onset is given. A clear window, in which it stays under 1 just above the plasmon, is looked for only where the plasmon lies under 5 eV.", "Between 0.5 and 5 eV, a small sphere of it in water absorbs with its most prominent peak at 3.70 eV, where its cross-section for each volume is 75 μm² per μm³ and ε is −2.7 + 4.5i for the polarisation that absorbs most. The sphere's plasmon needs ε₁ near −3.5 and a small ε₂.", "From 3.67 eV to 4.14 eV, ε₁ is negative for one polarisation and positive for another, and that is the widest of several such stretches. But to count as hyperbolic it has to be larger in size than ε₂ in both, and no such range is 0.05 eV wide. Within that stretch it comes nearest at 3.92 eV, where ε is −1.5 + 4.1i across c and 1.7 + 5.4i along c."]}, "run_times": {"this_property": ["r²SCAN single point with independent-particle optics (10 atoms, 256 k-points, 128-point k-mesh for the optics, 152 bands, k·p interpolation between the k-points): 2.5 min on 4 vCPUs (AMD EPYC)."]}}